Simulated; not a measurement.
{"formula": "Sr2Pt4Zn3Sn", "space_group": "P-4m2", "property": "Bader charges", "method": {"name": "r²SCAN, with Bader's analysis of the density", "program": "our DFT code", "known_error": "In our tests on over 100 crystals, our DFT code's and VASP's mean charges of an element differed by 0.01 e in the median, and by about 0.3 e at most, in perchlorates, where our DFT code's match a calculation with all the electrons."}, "notes": ["Sites are numbered by element in the order of the structure's list, and are given only where an element's atoms differ by 0.05 e or more.", "A Bader charge is not an oxidation state: in a salt it's usually smaller, and in an alloy it also counts how the atoms share the space.", "Our own script averages the atoms' charges, and gives any maximum of the density on a bond between two like atoms of a non-metal or metalloid to those atoms.", "Electrons between the atoms, as in an electride, count as an atom's unless the density has a maximum there.", "The values leave out spin–orbit coupling."], "structure": {"cell": {"a": 4.345, "c": 10.734}, "sites": [["Sr", "2g", 0, 0.5, 0.2344], ["Pt", "1a", 0, 0, 0], ["Pt", "1b", 0.5, 0.5, 0], ["Pt", "2g", 0, 0.5, 0.6392], ["Zn", "1c", 0.5, 0.5, 0.5], ["Zn", "2g", 0, 0.5, 0.8752], ["Sn", "1d", 0, 0, 0.5]], "relaxed_in": "r²SCAN", "starting_structure": "a calculated one from the Alexandria database"}, "values": {"mean_charges_e": {"Sr": 1.44, "Pt": -1.14, "Zn": 0.35, "Sn": 0.6}, "charges_of_unlike_sites_e": {"Pt1": -0.87, "Pt2": -0.87, "Pt3": -1.4, "Zn1": 0.4, "Zn2": 0.33}, "mean_basin_volumes_Å3": {"Sr": 18.1, "Pt": 26.0, "Zn": 14.2, "Sn": 20.1}}, "ground_state": {"method": "r²SCAN", "program": "our DFT code", "energy_above_hull_meV_per_atom": 38, "magnetic_order": "none"}, "run_times": {"this_property": ["Our DFT code, r²SCAN single point with Bader charges (10 atoms, 432 k-points): 45 s on 4 vCPUs (AMD EPYC)."]}}